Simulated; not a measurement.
{"formula": "AsTeSe4", "space_group": "C2/m", "property": "electric field gradients and quadrupole couplings", "method": {"name": "r²SCAN+rVV10", "program": "dft", "known_error": "In our tests on 74 crystals, 83 quadrupole couplings of various elements lay typically 10% from the measured ones, and within 25% four times in five, though small ones can be far off."}, "notes": ["The gradients are for atoms at rest. Vzz is the tensor's principal value of largest size. A coupling is the size of eQVzz/h, for the isotope's tabulated quadrupole moment Q (Stone, IAEA, INDC(NDS)-0833, 2021). A site's number counts its element's sites in the structure's order.", "Spin–orbit coupling is left out, which can move the gradients at and beside Te. In our tests it moved some heavy elements' by next to nothing, and Bi's in Bi₂Se₃ by over half."], "caution": "Some of these results are doubtful; see the notes after them.", "values": {"sites": {"As": {"Vzz_1e21_V_per_m2": 2.55, "asymmetry": 0.26, "Vzz_axis": "at 32° to its shortest bond (to Se)", "isotope": "75As", "quadrupole_coupling_size_MHz": 19.2, "highest_NQR_line_MHz": 9.7}, "Te": {"Vzz_1e21_V_per_m2": 6.49, "asymmetry": 0.0}, "Se1": {"Vzz_1e21_V_per_m2": 7.46, "asymmetry": 0.74}, "Se2": {"Vzz_1e21_V_per_m2": 6.77, "asymmetry": 0.39}}}, "structure": {"cell": {"a": 12.502, "b": 3.756, "c": 6.497, "beta": 99.77}, "sites": [["As", "2a", 0, 0, 0], ["Te", "2d", 0, 0.5, 0.5], ["Se", "4i", 0.1355, 0, 0.3635], ["Se", "4i", 0.369, 0, 0.1107]], "relaxed_in": "r²SCAN+rVV10", "starting_structure": "a calculated one from the Alexandria database"}, "ground_state": {"method": "r²SCAN+rVV10", "program": "dft", "energy_above_hull_meV_per_atom": 70, "magnetic_order": "none"}, "notes_on_the_results": {"notes": ["By Löwdin's projections, As's p orbital along the axis of Vzz holds 0.89 electrons, and the two across it 0.94 each on average. These counts move charge from anions to cations, so they compare only between sites with like neighbours, and to about 0.03 electron. In our tests an imbalance of under 0.2 electron followed the gradient poorly.", "At Te, Se1 and Se2, a coarser mesh of k-points may change the gradient by up to a quarter, or by 0.04 × 10²¹ V/m² where it is small."]}, "run_times": {"this_property": ["r²SCAN+rVV10 single point with electric field gradients, 2 runs (6 atoms): 11 s (1,250 k-points) and 26 s (3,024 k-points) on 16 vCPUs (AMD EPYC).", "r²SCAN+rVV10 single point (6 atoms, 640 k-points): 11 s on 16 vCPUs (AMD EPYC).", "Together these used 13 vCPU-minutes."]}}